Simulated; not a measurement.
{"formula": "Ni3S8", "space_group": "R-3", "property": "plasma frequency and Fermi velocity", "method": {"name": "r²SCAN", "program": "The DFT code and BoltzTraP2 26.3.1", "known_error": "In our tests on 28 metals, its plasma frequencies missed the measured ones by 13% in the median and were mostly too high, most of all in the magnets Fe and FeSn, at 1.7 and 2.6 times the measured."}, "notes": ["BoltzTraP2 interpolated the bands from 580 irreducible k-points. The sums over the Fermi surface are at 300 K, without spin–orbit coupling. The plasma frequency is Drude's, unscreened. All electrons are taken to have one mean free path λ, which isn't calculated. Correlations that make electrons heavier are left out.", "These are the figures of the magnetic order that is given, and can change much with that order.", "The remaining notes are on the crystal's structure and ground state.", "Without a U, r²SCAN can turn an insulating sulfide or selenide with moments into a metal, as r²SCAN did GaV₄S₈ in our tests, though most such metals had no gap in HSE06 either.", "r²SCAN can give a metal moments that are too large, or that the real one lacks, and can choose the wrong order."], "caution": "The crystal's structure or ground state is in some doubt; see the notes after the results.", "values": {"plasma_frequency_eV": 2.65, "rms_fermi_velocity_1e5_m_per_s": 3.57, "resistivity_times_mean_free_path_1e-16_ohm_m2": 28.0, "lowest_plasma_frequency_eV": 2.63, "highest_plasma_frequency_eV": 2.66, "resistivity_times_mean_free_path_along_best_axis_1e-16_ohm_m2": 27.9, "resistivity_times_mean_free_path_along_worst_axis_1e-16_ohm_m2": 28.1, "spin_polarisation_of_current_percent": 52}, "structure": {"cell": {"a": 8.011, "c": 9.628}, "sites": [["Ni", "9d", 0.5, 0, 0.5], ["S", "6c", 0, 0, 0.1074], ["S", "18f", 0.0283, 0.267, 0.3678]], "relaxed_in": "r²SCAN", "starting_structure": "a calculated one from the Alexandria database"}, "ground_state": {"method": "r²SCAN", "program": "dft", "energy_above_hull_meV_per_atom": 55, "magnetic_order": "ferrimagnetic", "kind_of_order_is_decided_in_this_method": false}, "notes_on_the_results": {"notes": ["The plasma frequency is 2.66 eV in the ab plane and 2.63 along c, with a root mean square of 2.65.", "The resistivity times λ is 28.1 × 10⁻¹⁶ Ω m² in the ab plane and 27.9 along c, with a harmonic mean of 28.0.", "The mean plasma frequency is 2.32 eV for the majority spin and 1.29 eV for the minority spin, which add in squares. In these sums the two spins have 0.21 and 0.13 states per eV and atom, with root-mean-square velocities of 3.98 and 2.80 × 10⁵ m/s. With one relaxation time, the current's spin polarisation is 52%, in favour of the majority spin.", "The remaining notes are on the crystal's structure and ground state.", "The magnetic order is undecided, since most of the net moment is that of Ni spins, alone or in chains or layers, on which the other spins' couplings largely cancel, and no order was obtained that differs only in that these alternate.", "In its magnetic order, a distortion strains the crystal by up to 0.3% and shifts atoms by up to 0.01 Å, which is averaged out in the structure that is given."]}, "run_times": {"this_property": ["r²SCAN single point with band energies, 3 runs (11 atoms, 490 k-points, spin-polarised): from 36 s (bands at 197 k-points) to 59 s (bands at 580 k-points) on 16 vCPUs (AMD EPYC), summing to 2.4 min.", "BoltzTraP2, band interpolation and Boltzmann transport, 2 runs (11 atoms, 8 bands): 5 s (197 irreducible k-points) and 6 s (580 irreducible k-points) on 4 vCPUs (AMD EPYC).", "Together these used 39 vCPU-minutes."]}}